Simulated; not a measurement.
{"conductor": "Ir (fcc)", "boundary": "Σ11 (113)[1-10] symmetric tilt boundary", "disorientation_deg": 50.5, "series": ["The resistance of grain boundaries in Ir (fcc): symmetric tilt about [1-10]", "The resistance of grain boundaries in Ir (fcc): symmetric tilt about [11-2]", "The resistance of grain boundaries in Ir (fcc): the misorientation of the (113) twin, on other planes through [1-10]", "The resistance of the Σ11 (113)[1-10] symmetric tilt boundary in cubic conductors"], "method": "Landauer transmission at zero bias between two semi-infinite perfect crystals, from plane-wave PAW DFT in our DFT code, in r²SCAN, PBEsol, LAK (the meta-GGA of Lebeda, Aschebrock and Kümmel) and PBEsol+SOC (with spin–orbit coupling), all on one structure. The junction's potential comes from a slab of 43 atoms, with about 15 Å or more of each crystal, k-points that span 38 Å or more, a Gaussian smearing of 0.1 eV and no search for lower electronic states. The program then solved that slab again with Fermi–Dirac occupations at 300 K, on k-points that it chose for an error of 1% in the resistance (311 inequivalent ones in r²SCAN, where the table of runs counts the first run's). Each crystal's potential comes from a bulk run of its own. The plane waves fade out smoothly around 570 eV in r²SCAN, 330 eV in PBEsol, 570 eV in LAK and 330 eV in PBEsol+SOC. The conductance per area, G, is averaged over the electrons' energies at 300 K, with the atoms at rest, and is summed over 785 inequivalent k-points in r²SCAN, which the program refined. With G₁ and G₂ the perfect crystals' ballistic conductances, the specific resistance is 1/G − (1/G₁ + 1/G₂)/2, a formula that takes the arriving electrons' directions to be randomised. 1 fΩ m² is 10⁻¹⁵ Ω m².", "structure_found_by": "The clean boundary is flat, ordered and at 0 K. 2,755 trials on interatomic potentials, ranked by the learned potential PET-MAD, proposed its forms. r²SCAN relaxed the best in a periodic bicrystal, whose boundaries are about 13 Å apart, and this is the lowest that ended soundly, or the simplest that ties with it. It was then set between two perfect crystals at r²SCAN's lattice, which were held at the offset of that bicrystal's grains, and r²SCAN relaxed the 20 Å between them again, in a slab with about 7 Å or more of each.", "tests": "On 15 ordered grain boundaries in 11 conductors, 25 Å of each crystal in the slab changed the resistance by at most 0.5%. Relaxing a region about 10 Å thicker around each of those boundaries changed its resistance by at most 2%. As a second code, SIESTA with TBtrans repeated 200 of our smaller ordered boundaries in PBEsol, on the same structures and by the same formula. Of those, 95 had a guest, and 183 were drawn at random. It gave no result on 2 more. Our DFT code's whole resistance differed from SIESTA's by a median 1.3%, and by at most 20%.", "lab_check": "This method missed its lab check. As a share of what measured polycrystals show for each boundary crossed, which is itself uncertain by up to twofold, the median resistance of clean coincidence boundaries was about 90% in Al, 20% in Cu and 20% in Ni. Against less certain measurements it was about 50% in Au and 80% in Mo. Aluminium's coherent twin resisted 9 times as much as in its one measurement, in each of two programs. Earlier studies by this method missed too, as real boundaries in bulk metals resisted more than the calculated ones.", "results": {"r²SCAN": {"specific_resistance_fOhm_m2": 0.286, "conductance_per_fOhm_m2": 1.287, "perfect_crystal's_ballistic_conductance_per_fOhm_m2": 2.04, "percent_of_channels_reflected": 36.8, "program's_estimate_of_the_k_sum's_error_in_the_conductance_percent": 0.7}, "PBEsol": {"specific_resistance_fOhm_m2": 0.281, "conductance_per_fOhm_m2": 1.301, "perfect_crystal's_ballistic_conductance_per_fOhm_m2": 2.05, "percent_of_channels_reflected": 36.6, "program's_estimate_of_the_k_sum's_error_in_the_conductance_percent": 0.7}, "LAK": {"specific_resistance_fOhm_m2": 0.3, "conductance_per_fOhm_m2": 1.252, "perfect_crystal's_ballistic_conductance_per_fOhm_m2": 2.01, "percent_of_channels_reflected": 37.6, "program's_estimate_of_the_k_sum's_error_in_the_conductance_percent": 0.7}, "PBEsol+SOC": {"specific_resistance_fOhm_m2": 0.331, "conductance_per_fOhm_m2": 1.181, "perfect_crystal's_ballistic_conductance_per_fOhm_m2": 1.94, "percent_of_channels_reflected": 39.1, "program's_estimate_of_the_k_sum's_error_in_the_conductance_percent": 0.7}}, "range_across_methods_as_percent_of_their_mean": 16.7, "resistivity_that_one_such_boundary_across_a_line_every_10_nm_would_add_uOhm_cm": {"r²SCAN": 2.86, "PBEsol": 2.81, "LAK": 3.0, "PBEsol+SOC": 3.31}, "copper_calculated_likewise": {"boundary": "Σ11 (113)[1-10] symmetric tilt boundary", "specific_resistance_fOhm_m2": {"r²SCAN": 0.065, "PBEsol": 0.065, "LAK": 0.067}, "this_boundary's_over_that": {"r²SCAN": 4.4, "PBEsol": 4.3, "LAK": 4.5}}, "the_boundary": {"about": "In r²SCAN, for the clean boundary in the periodic bicrystal. A bond joins atoms within 3.28 Å. An atom is disturbed if its neighbours lie, as a root mean square, over a tenth of the shortest bond from their places in either grain.", "lattice_constants_A": [3.845, 3.845, 3.845], "energy_J_m2": 0.605, "excess_volume_A3_per_A2": 0.13, "repeat's_area_A2": 12.3, "the_boundary's_plane_is": "a mirror", "disturbed_atoms_per_nm2": 24.5, "net_bonds_missing_per_nm2": 8.2, "shortest_distances_A": {"bicrystal": {"Ir–Ir": 2.58}, "bulk": {"Ir–Ir": 2.72}}}, "its_electrons": {"method": "r²SCAN", "percent_reflected_at_0.15_eV_below_the_Fermi_level_at_it_and_0.15_eV_above": [38, 37, 36], "least_and_most_Bader_charge_e": {"between_the_crystals": {"Ir": [-0.02, 0.01]}, "in_the_lower_crystal": {"Ir": 0.0}}}, "structure": {"repeat_in_the_plane_A": [[2.7188, 0.0, 0.0], [1.3594, 4.5086, 0.0]], "lower_crystal": {"fills_the_heights_below_A": 2.963, "vectors_A": [[-2.7188, 0.0, 0.0], [1.3594, -4.5086, 0.0], [1.3594, -2.0494, 1.1593]], "atoms_A": [["Ir", 2.039, 1.025, 5.861]]}, "atoms_between_A": [["Ir", 0.68, 0.613, 3.552], ["Ir", 3.399, 3.074, 4.703], ["Ir", 2.039, 1.024, 5.867], ["Ir", 2.039, 3.482, 7.025], ["Ir", 0.68, 1.435, 8.186], ["Ir", 3.399, 3.887, 9.33], ["Ir", 2.039, 1.836, 10.54], ["Ir", 2.039, 4.301, 11.591], ["Ir", 3.399, 2.274, 12.882], ["Ir", 2.039, 4.301, 14.173], ["Ir", 2.039, 1.836, 15.224], ["Ir", 3.399, 3.887, 16.434], ["Ir", 0.68, 1.435, 17.578], ["Ir", 2.039, 3.482, 18.739], ["Ir", 2.039, 1.024, 19.897], ["Ir", 3.399, 3.074, 21.061], ["Ir", 0.68, 0.613, 22.212]], "upper_crystal": {"fills_the_heights_above_A": 22.801, "vectors_A": [[2.7188, 0.0, 0.0], [-1.3594, 4.5086, 0.0], [-1.3594, 2.0494, 1.1593]], "atoms_A": [["Ir", 2.039, 3.484, 18.743]]}}, "run_times": ["r²SCAN relaxation between two leads, in our DFT code (29 atoms): 38 s on 16 vCPUs (AMD EPYC).", "r²SCAN transmission in our DFT code (43 atoms): 89 s on one H200.", "PBEsol transmission in our DFT code (43 atoms): 52 s on one H200.", "LAK transmission in our DFT code (43 atoms): 98 s on one H200.", "PBEsol+SOC transmission in our DFT code (43 atoms): 186 s on one H200."]}